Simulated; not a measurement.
{"formula": "MgRhSn", "space_group": "P-62m", "property": "electric field gradients and quadrupole couplings", "method": {"name": "r²SCAN", "program": "dft", "known_error": "In our tests on 74 crystals, 83 quadrupole couplings of various elements lay typically 10% from the measured ones, and within 25% four times in five, though small ones can be far off."}, "notes": ["The gradients are for atoms at rest. Vzz is the tensor's principal value of largest size. A coupling is the size of eQVzz/h, for the isotope's tabulated quadrupole moment Q (Stone, IAEA, INDC(NDS)-0833, 2021). A site's number counts its element's sites in the structure's order.", "Spin–orbit coupling is left out, which can move the gradients at and beside Sn. In our tests it moved some heavy elements' by next to nothing, and Bi's in Bi₂Se₃ by over half."], "caution": "Some of these results are doubtful; see the notes after them.", "structure": {"cell": {"a": 7.495, "c": 3.333}, "sites": [["Mg", "3f", 0.3849, 0, 0], ["Rh", "1a", 0, 0, 0], ["Rh", "2d", "1/3", "2/3", 0.5], ["Sn", "3g", 0.7152, 0, 0.5]], "relaxed_in": "r²SCAN", "starting_structure": "a calculated one from the Alexandria database"}, "values": {"sites": {"Mg": {"Vzz_1e21_V_per_m2": -0.75, "asymmetry": 0.31, "Vzz_axis": "at right angles to c", "isotope": "25Mg", "quadrupole_coupling_size_MHz": 3.6, "highest_NQR_line_MHz": 1.06}, "Rh1": {"Vzz_1e21_V_per_m2": 8.73, "asymmetry": 0.0}, "Rh2": {"Vzz_1e21_V_per_m2": 2.66, "asymmetry": 0.0}, "Sn": {"Vzz_1e21_V_per_m2": 13.1, "asymmetry": 0.4}}}, "ground_state": {"method": "r²SCAN", "program": "dft", "energy_above_hull_meV_per_atom": 46, "magnetic_order": "none"}, "notes_on_the_results": {"notes": ["At Rh1, Rh2 and Sn, a coarser mesh of k-points may change the gradient by up to a quarter, or by 0.04 × 10²¹ V/m² where it is small.", "The remaining notes are on the crystal's structure and ground state.", "Another structure of this formula, one from Alexandria in space group P4/nmm, lies 36 meV per atom below the crystal."]}, "run_times": {"this_property": ["r²SCAN single point with electric field gradients (9 atoms, 3,025 k-points): 18 s on 16 vCPUs (AMD EPYC).", "r²SCAN single point with electric field gradients (9 atoms, 1,539 k-points): 20 s on 4 vCPUs (AMD EPYC).", "Together these used 6.1 vCPU-minutes."]}}